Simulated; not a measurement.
{"property": "adsorption energy", "adsorbate": "NH2", "adsorbate_name": "amino radical", "adsorbate_formula": "H2N", "surface": "a free monolayer of MoS₂", "series": ["Adsorption of NHx on a free monolayer of MoS₂, changing the number of H", "Adsorption of the radicals CH3, NH2, OH and F on a free monolayer of MoS₂, changing the element", "Adsorption of NH2 on layered materials, changing the material"], "definition": "The energy of the slab with one adsorbate, less those of the relaxed clean slab and the free adsorbate, so that a negative one means binding. It has no zero-point, thermal or spin–orbit term.", "method": "Plane-wave PAW DFT, with a dipole correction and Gaussian smearing of 0.01 eV, extrapolated to none. r²SCAN+rVV10 relaxed the slabs at a cutoff of 570 eV with a shifted 2×2 mesh. rev-vdW-DF2, RPBE-D3, HSE06-D3 and ωB97M-V are self-consistent single points on those structures, at 510 eV (570 for ωB97M-V). D3 is the dftd3 library's, with zero damping for RPBE and Becke–Johnson damping for HSE06. The free adsorbate is in a box, at Γ. The DFT code's cutoffs are the middle of a smooth edge, and its single points have its search for lower electronic states. Its runs with the adsorbate are spin-polarised, with the total moment held.", "slab": "The sheet has the bulk crystal's lattice, and one atom is held so that it can't drift. Its cell has 32 S and 16 Mo, and one adsorbate on one side, which is 0.72 per nm².", "search": "The learned potential PET-MAD with D3 proposed poses from 80 starts and 24 further moves. DFT took a few steps in 4 trials, and went on to relax 4. The search was for the whole molecule, and didn't look for its reactions, whose products may lie much lower. Starts were put in contact, so a barrier may lie between the gas and a structure here.", "known_errors": "Against 9 measured energies of hydrocarbons, N₂ and CO on graphite or graphene, r²SCAN+rVV10 passed our check. It missed them by 0.01 eV on average (3% of their mean), and changes between like cases by 0.02 eV (7%). The other methods' errors in the energies were 6% in rev-vdW-DF2 and 6% in RPBE-D3. None of those adsorbates was a radical or a reactive fragment, so this case counts as unchecked. In 76 adsorptions of molecules on silicon and, less often, its oxide and nitride, mostly weak ones, the mean differences from our values corrected to CCSD(T) were 8% (0.05 eV) for r²SCAN+rVV10, 10% for rev-vdW-DF2, 12% for ωB97M-V, 15% for RPBE-D3 and 17% for HSE06-D3. In 70 random cases, two searches that were at least as thorough as this one differed by over 0.05 eV in five (by up to 1.2 eV, or about 50%), and in a sixth only one of them found a minimum with the molecule whole. So a lower structure is missed in a few per cent or more. In 25 cases, 1.3 to 2 times the area moved the energy by 0.02 eV on average (1%), and 0.19 at most. In 27 cases on nine crystalline faces, a slab half as thick again moved it by 0.01 eV on average (1%) and 0.08 at most, but on rutile TiO₂(110) the thickness moved it by up to 0.3 eV (12%).", "adsorption_energy_eV": {"r²SCAN+rVV10": -0.18, "rev-vdW-DF2": -0.23, "RPBE-D3": -0.19, "HSE06-D3": -0.2, "ωB97M-V": -0.17}, "agreement": "The 5 functionals agree on the sign. They span 0.06 eV, or 33% of r²SCAN+rVV10's value.", "in_r²SCAN+rVV10": {"geometry": {"about": "A bond here is a distance within 0.4 Å of the sum of two covalent radii, or 0.3 Å with H.", "binding": "No atom of it is within bonding distance of the surface, and it has no ordinary hydrogen bond.", "pair_that_comes_nearest_to_a_bond_ang": {"adsorbate N to surface S": 2.84}, "height_of_its_lowest_N_over_the_outermost_S_ang": 2.56, "its_most_changed_bonds_free_and_adsorbed_ang": {"N–H": [[1.026, 1.027], [1.026, 1.027]]}, "largest_move_in_the_slab_but_for_H_ang": {"S": 0.01}, "shortest_distance_to_its_periodic_images_ang": 11.11}, "parts_of_the_energy_eV": {"straining_the_slab": 0.0, "straining_the_adsorbate": 0.0, "joining_the_two_in_those_shapes": -0.18}, "rVV10's_term_within_the_whole_eV": -0.1, "bader_charges_e": {"net_on_the_adsorbate's_atoms": -0.02}, "dipole_of_the_free_adsorbate_debye": 1.77, "shift_of_the_vacuum_level_on_adsorption_eV": -0.16, "moments_muB": {"free_adsorbate": 1.0, "clean_slab": 0.0, "slab_with_the_adsorbate": 1.0, "of_which_on_the_adsorbate_by_hirshfeld": 0.91}, "vibrations": {"about": "Harmonic and unscaled. The slab is fixed. Modes against the surface are rough, and those under 100 cm⁻¹ aren't listed.", "free_per_cm": [3455, 3361, 1531], "adsorbed_per_cm": [3448, 3350, 1520, 384, 311], "change_of_zero_point_energy_on_adsorption_eV": 0.06}, "other_relaxed_structures": [{"binding": "Its N is bonded to 1 S of the surface.", "closest_bonds": ["adsorbate N (which had bonds to 2 H) to surface S (which had bonds to 3 Mo), 1.75 Å"], "energy_from_the_same_zero_eV": -0.06}], "structure": {"about": "In Å, from the slab's nearest atom, with z along the outward normal.", "cell_ang": [[12.693, 0.0, 0.0], [-6.346, 10.992, 0.0], [0.0, 0.0, 20.0]], "adsorbate": ["N 1.08 -0.56 2.57", "H 0.14 -0.81 2.90", "H 1.13 0.45 2.76"], "nearest_atoms_of_the_slab": ["S 0.00 0.00 0.00", "S 3.18 0.00 0.01", "S 1.59 -2.75 0.01", "S 1.59 2.75 0.01", "S -1.58 -2.75 0.01", "Mo 1.59 0.91 -1.55", "Mo 0.00 -1.83 -1.55", "S -3.17 0.00 0.00", "S -1.59 2.75 0.01", "Mo 3.17 -1.83 -1.55"]}}, "orbital_levels_from_the_vacuum_eV": {"about": "A thin slab's edges differ from a thick crystal's, and may be those of either face. An empty level within 1.2 eV of the vacuum is left out.", "r²SCAN+rVV10": {"clean_slab_over_the_whole_zone": {"highest_filled": -6.16, "lowest_empty": -4.4}, "free_adsorbate": {"highest_filled": -7.51, "lowest_empty": -3.56}, "clean_slab_on_the_mesh": {"highest_filled": -6.19, "lowest_empty": -4.34}, "with_the_adsorbate_on_the_mesh": {"highest_filled": -6.01, "lowest_empty": -4.18, "shares_of_those_on_the_adsorbate": [0.01, 0.0]}}, "HSE06": {"clean_slab_over_the_whole_zone": {"highest_filled": -6.38, "lowest_empty": -4.23}, "free_adsorbate": {"highest_filled": -8.4, "lowest_empty": -3.23}, "clean_slab_on_the_mesh": {"highest_filled": -6.44, "lowest_empty": -4.16}, "with_the_adsorbate_on_the_mesh": {"highest_filled": -6.27, "lowest_empty": -4.0, "shares_of_those_on_the_adsorbate": [0.01, 0.0]}}}, "runs_below": "They are those on the slab with its adsorbate, and any that ran out of memory. The references' had like inputs, and are left out with their warnings. The first steps were stopped after six on purpose, which the DFT code can call a failure.", "run_times": ["search for poses with the learned potential PET-MAD-S 1.6.0 and D3 (51 atoms): 215 s on 16 vCPUs (AMD EPYC).", "r²SCAN+rVV10 first steps from several poses in the DFT code (51 atoms): 680 s on 8 vCPUs (AMD EPYC).", "r²SCAN+rVV10 relaxation, 4 runs (51 atoms): 239 to 801 s each on 8 vCPUs (AMD EPYC, Intel Xeon).", "r²SCAN+rVV10 forces at displaced structures, for vibrations, in the DFT code (51 atoms): 922 s on 8 vCPUs (AMD EPYC).", "r²SCAN+rVV10 single point, 2 runs (51 atoms): 369 to 576 s each on 8 vCPUs (AMD EPYC, Intel Xeon).", "rev-vdW-DF2 and RPBE single points (51 atoms): 165 s on 8 vCPUs (AMD EPYC).", "run in the DFT code that needed more memory, 2 runs: 497 to 796 s each on 8 vCPUs (AMD EPYC).", "HSE06 single point (51 atoms): 900 s on 16 vCPUs (Intel Xeon).", "ωB97M-V single point (51 atoms): 3,582 s on 16 vCPUs (AMD EPYC)."]}